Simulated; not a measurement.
{"formula": "TaFe4Al3", "space_group": "P4/mmm", "property": "magnetocrystalline anisotropy and orbital moments", "method": {"name": "r²SCAN with spin–orbit coupling, in the projected form, by second variation, summed by tetrahedra", "program": "dft", "known_error": "On 20 ferromagnetic metals in our tests, given their measured structures and orders, it had the measured easy direction for 16 and the anisotropy constant within a factor of two for 10, but another order can reverse its sign. r²SCAN has no unique form for spins that can tilt. On 60 random magnets with small cells, in the DFT code but with smearing, older PAW data and coarser k-meshes, the spin–orbit part in its multicollinear form, which we trust less, differed from the projected form's by a median of 21%, and had the other sign for 6. In the projected form, second variation came within 10% of self-consistent runs for 56 of the 58 of those that had both."}, "notes": ["In the calculated order, spins are parallel out to 2.53 Å, and opposed in all of the Fe1–Fe2 pairs at 2.85 Å and in none of the Fe1–Fe1 pairs at 2.97 Å. An element's sites are numbered as they come in the structure. The real crystal's pattern can be another.", "With so heavy an element, second variation can be a third off a self-consistent result.", "The anisotropy is for 0 K, and includes the dipolar energy. We haven't tested the orbital moments against measurements.", "The remaining notes are on the crystal's structure and ground state.", "r²SCAN puts the magnetic metals Cr, Fe and Co too low in energy beside many of their compounds, so one that has been made can seem unstable, most of all where that element is among its competing phases.", "r²SCAN can give a metal moments that are too large, or that the real one lacks, and can choose the wrong order."], "caution": "The crystal's structure or ground state is in some doubt; see the notes after the results.", "structure": {"cell": {"a": 3.031, "c": 11.198}, "sites": [["Ta", "1a", 0, 0, 0], ["Fe", "2h", 0.5, 0.5, 0.1326], ["Fe", "2h", 0.5, 0.5, 0.3872], ["Al", "1b", 0, 0, 0.5], ["Al", "2g", 0, 0, 0.2565]], "relaxed_in": "r²SCAN", "starting_structure": "a calculated one from the Alexandria database"}, "values": {"anisotropy_constant_MJ_per_m3": 0.43, "anisotropy_energy_meV_per_magnetic_atom": 0.069, "easy_axis": "b", "hard_axis": "c", "direction_is_clear_of_the_k_point_error": true, "orbital_moments_μB": {"spins along b": {"Fe1": 0.041, "Fe2": 0.05}, "spins along a": {"Fe1": 0.043, "Fe2": 0.054}}}, "ground_state": {"method": "r²SCAN", "program": "dft", "energy_above_hull_meV_per_atom": 83, "magnetic_order": "antiferromagnetic"}, "notes_on_the_results": {"notes": ["Spin–orbit coupling is added to the collinear state by second variation. In r²SCAN the spin moments within atomic spheres are Fe1 ±1.43, Fe2 ±2.19 μB.", "The easiest direction is b. Spins along a cost 0.069 meV per magnetic atom more, and along c, the hardest, 0.133. The barrier between the first two is K = 0.43 MJ/m³, to within about 0.03 from the k-points and how they are summed. The order has less symmetry than the crystal, and this is for the domain whose spins are reversed by the shortest step along b and kept by that along a.", "In meV per magnetic atom, the energy along a less that along b is made of +0.091 from spin–orbit coupling in second variation with smearing, +0.009 from removing the smearing and −0.031 from the dipolar fields between the atoms (without a sample's shape). Half the change in each element's spin–orbit energy is Ta +0.195, Fe −0.129, Al +0.001. That splits what two elements cause together equally between them, and would add up to the first part if second order were exact.", "Orbital moments are means over a site's atoms, projected on orthogonalised (Löwdin) atomic orbitals, in second variation, and positive where parallel to the atom's spin.", "The dipolar part is summed over the spin density of the run without spin–orbit coupling. It leaves out each atom's field on itself, taking an atom to be all the points that lie nearest to it. With touching spheres as the atoms, it would be −0.028 meV per magnetic atom, in place of −0.031.", "In its projected form, r²SCAN sees the spin density only along the direction that is being tested, so a tilt of the spins away from that direction has no exchange field.", "The finest k-mesh has 1,728 points. The directions' energies are summed on it by tetrahedra, which have no smearing but converge more slowly with the k-mesh. The density, the spin and orbital moments and the elements' shares have a Gaussian smearing of 0.1 eV. The PAW data and the cutoff, of 561 eV, are the defaults of the DFT code.", "The remaining notes are on the crystal's structure and ground state.", "In its magnetic order, a distortion strains the crystal by up to 2.4%, which is averaged out in the structure that is given."]}, "run_times": {"this_property": ["r²SCAN single point (16 atoms, 216 k-points, spin-polarised): 39 s on 8 vCPUs (Intel Xeon).", "NumPy and SciPy, dipolar sum over the spin density: 8 s on 8 vCPUs (Intel Xeon).", "r²SCAN single point with force-theorem magnetic anisotropy, continued from the converged state (16 atoms, 216 k-points, 1,728-point k-mesh for the non-self-consistent bands, spin-polarised): 6.3 min on 8 vCPUs (Intel Xeon).", "Together these used 57 vCPU-minutes."]}}